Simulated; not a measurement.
{"series": "A free film of a compound in the phase polar orthorhombic (Pca2₁) with (111) faces, 5 layers of cations thick, at -3% biaxial strain, bare", "what_changes": "the compound", "about": "These values are gathered from the members' own records, and the series may have further members that aren't given here. A pair of members is compared in the methods that have both. The methods disagree on it if two put it in opposite orders, each by more than any stated margin, and it's otherwise too close to tell if one is within that margin. Signs are counted likewise. A percentage is null where the mean size is within the margin. Agreement between methods doesn't show that they're right.", "quantities": [{"quantity": "the film's energy over the compound's usual crystal, in meV per cation", "methods_and_checks": ["Single points, in VASP unless another code is named, on r²SCAN+rVV10 structures that the learned potential PET-MAD searched, at 0 K with static nuclei. One-shot HSE06 is HSE06's energy and levels on r²SCAN+rVV10's orbitals, without self-consistency. r²SCAN+rVV10's bare surface energies, as means over Wulff shapes, against 17 measured on oxides, nearly all by calorimetry on powders: 28% off on average (our mark is 25%), and 7 are too large in size; the changes between them are 79% off (mark 50%), and 37 of 49 go the right way. This missed our marks. The measurements disagree too: monoclinic ZrO2 has 3.45 J/m² by its heat of solution (Radha et al., 2009), and 1.93 by that of adsorbing water (Drazin and Castro, 2015). r²SCAN+rVV10's shifts of the outer atoms, against 18 from diffraction on TiO2, Al2O3, MgO and ZnO: 64% off on average (our mark is 40%), and 12 are too large in size; 16 of 18 have the right sign. This missed our marks. A search with twice the effort, from another seed, found a lower form, by over 0.02 J/m², in 0 of 40 bare films that keep their phase. The largest gain was 0.00 J/m², or 0% of their mean surface energy. The records give the forms so found, but a film with no such start may have missed as much."], "members": [{"member": "HfO2", "note": "It has left its phase, as it was cut, and its middle fits the tetragonal (P4₂/nmc) crystal.", "r²SCAN+rVV10": 518.5, "r²SCAN": 479.9, "PBEsol": 441.2, "LDA": 462.7, "one-shot HSE06": 452.5}, {"member": "ZrO2", "note": "It has left its phase, as it was cut, and its middle fits the tetragonal (P4₂/nmc) crystal.", "r²SCAN+rVV10": 440.0, "r²SCAN": 404.2, "PBEsol": 374.7, "LDA": 389.1, "one-shot HSE06": 385.7}, {"member": "Hf0.5Zr0.5O2", "note": "It has left its phase, as it was cut, and its middle fits the tetragonal (P4₂/nmc) crystal.", "r²SCAN+rVV10": 479.9, "r²SCAN": 439.9, "PBEsol": 410.4, "LDA": 435.2, "one-shot HSE06": 418.3}], "agreement": {"margin": 3.0, "all methods": {"on_each_member's_sign": {"agree": 3, "disagree": 0}, "on_each_pair's_order": {"agree": 3, "disagree": 0}}, "r²SCAN against r²SCAN+rVV10": {"on_each_member's_sign": {"agree": 3, "disagree": 0}, "on_each_pair's_order": {"agree": 3, "disagree": 0}, "mean_difference": -38.1, "mean_absolute_difference_as_percent_of_the_mean_size": 8.0, "mean_absolute_difference_in_changes_between_members_as_percent_of_their_mean_size": 5.4}, "PBEsol against r²SCAN+rVV10": {"on_each_member's_sign": {"agree": 3, "disagree": 0}, "on_each_pair's_order": {"agree": 3, "disagree": 0}, "mean_difference": -70.7, "mean_absolute_difference_as_percent_of_the_mean_size": 14.7, "mean_absolute_difference_in_changes_between_members_as_percent_of_their_mean_size": 15.3}, "LDA against r²SCAN+rVV10": {"on_each_member's_sign": {"agree": 3, "disagree": 0}, "on_each_pair's_order": {"agree": 3, "disagree": 0}, "mean_difference": -50.5, "mean_absolute_difference_as_percent_of_the_mean_size": 10.5, "mean_absolute_difference_in_changes_between_members_as_percent_of_their_mean_size": 14.1}, "one-shot HSE06 against r²SCAN+rVV10": {"on_each_member's_sign": {"agree": 3, "disagree": 0}, "on_each_pair's_order": {"agree": 3, "disagree": 0}, "mean_difference": -60.6, "mean_absolute_difference_as_percent_of_the_mean_size": 12.6, "mean_absolute_difference_in_changes_between_members_as_percent_of_their_mean_size": 14.9}}}, {"quantity": "the film's gap, in eV", "methods_and_checks": ["Single points, in VASP unless another code is named, on r²SCAN+rVV10 structures that the learned potential PET-MAD searched, at 0 K with static nuclei. One-shot HSE06 is HSE06's energy and levels on r²SCAN+rVV10's orbitals, without self-consistency. The crystals' ionisation energies in HSE06, one-shot or self-consistent, against 9 from photoemission on oxides and GaN: 7% off on average (our mark is 10%), and 3 are too large in size; the changes between them are 71% off (mark 50%), and 24 of 27 go the right way. This missed our marks. A search with twice the effort, from another seed, found a lower form, by over 0.02 J/m², in 0 of 40 bare films that keep their phase. The largest gain was 0.00 J/m², or 0% of their mean surface energy. The records give the forms so found, but a film with no such start may have missed as much. One-shot gaps are wider than self-consistent ones by 10% in TiO2, 32% in CeO2, and within 5% of them in our other compounds that had both."], "members": [{"member": "HfO2", "note": "It has left its phase, as it was cut, and its middle fits the tetragonal (P4₂/nmc) crystal.", "r²SCAN+rVV10": 4.85, "one-shot HSE06": 6.06}, {"member": "ZrO2", "note": "It has left its phase, as it was cut, and its middle fits the tetragonal (P4₂/nmc) crystal.", "r²SCAN+rVV10": 4.35, "one-shot HSE06": 5.58}, {"member": "Hf0.5Zr0.5O2", "note": "It has left its phase, as it was cut, and its middle fits the tetragonal (P4₂/nmc) crystal.", "r²SCAN+rVV10": 4.39, "one-shot HSE06": 5.64}], "agreement": {"margin": 0.05, "one-shot HSE06 against r²SCAN+rVV10": {"on_each_member's_sign": {"agree": 3, "disagree": 0}, "on_each_pair's_order": {"agree": 2, "disagree": 0, "too_close_to_tell": 1}, "mean_difference": 1.23, "mean_absolute_difference_as_percent_of_the_mean_size": 27.2, "mean_absolute_difference_in_changes_between_members_as_percent_of_their_mean_size": 8.0}}}, {"quantity": "the vacuum's level beside the polarisation's negative face, over that beside its positive one, in eV", "methods_and_checks": ["Single points, in VASP unless another code is named, on r²SCAN+rVV10 structures that the learned potential PET-MAD searched, at 0 K with static nuclei. One-shot HSE06 is HSE06's energy and levels on r²SCAN+rVV10's orbitals, without self-consistency. It hasn't been checked against measurements. A search with twice the effort, from another seed, found a lower form, by over 0.02 J/m², in 0 of 40 bare films that keep their phase. The largest gain was 0.00 J/m², or 0% of their mean surface energy. The records give the forms so found, but a film with no such start may have missed as much."], "members": [{"member": "HfO2", "note": "It has left its phase, as it was cut, and its middle fits the tetragonal (P4₂/nmc) crystal.", "r²SCAN+rVV10": 0.0, "r²SCAN": 0.0, "PBEsol": 0.0, "LDA": 0.0}, {"member": "ZrO2", "note": "It has left its phase, as it was cut, and its middle fits the tetragonal (P4₂/nmc) crystal.", "r²SCAN+rVV10": 0.0, "r²SCAN": 0.0, "PBEsol": 0.0, "LDA": 0.0}, {"member": "Hf0.5Zr0.5O2", "note": "It has left its phase, as it was cut, and its middle fits the tetragonal (P4₂/nmc) crystal.", "r²SCAN+rVV10": -0.37, "r²SCAN": -0.37, "PBEsol": -0.35, "LDA": -0.35}], "agreement": {"margin": 0.05, "all methods": {"on_each_member's_sign": {"agree": 1, "disagree": 0, "too_close_to_tell": 2}, "on_each_pair's_order": {"agree": 2, "disagree": 0, "too_close_to_tell": 1}}, "r²SCAN against r²SCAN+rVV10": {"on_each_member's_sign": {"agree": 1, "disagree": 0, "too_close_to_tell": 2}, "on_each_pair's_order": {"agree": 2, "disagree": 0, "too_close_to_tell": 1}, "mean_difference": 0.0, "mean_absolute_difference_as_percent_of_the_mean_size": 0.0, "mean_absolute_difference_in_changes_between_members_as_percent_of_their_mean_size": 0.0}, "PBEsol against r²SCAN+rVV10": {"on_each_member's_sign": {"agree": 1, "disagree": 0, "too_close_to_tell": 2}, "on_each_pair's_order": {"agree": 2, "disagree": 0, "too_close_to_tell": 1}, "mean_difference": 0.00667, "mean_absolute_difference_as_percent_of_the_mean_size": 5.4, "mean_absolute_difference_in_changes_between_members_as_percent_of_their_mean_size": 5.4}, "LDA against r²SCAN+rVV10": {"on_each_member's_sign": {"agree": 1, "disagree": 0, "too_close_to_tell": 2}, "on_each_pair's_order": {"agree": 2, "disagree": 0, "too_close_to_tell": 1}, "mean_difference": 0.00667, "mean_absolute_difference_as_percent_of_the_mean_size": 5.4, "mean_absolute_difference_in_changes_between_members_as_percent_of_their_mean_size": 5.4}}}]}